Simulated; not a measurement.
{"formula": "CaMgGe2O6", "space_group": "C2/c", "property": "point defect", "of": {"defect": "Li on Ca's site"}, "method": {"name": "HSE06 supercell at one k-point, with the atoms held where r²SCAN left them after a search in PBEsol, and corrected for its size", "program": "VASP 6.6.1, with our DFT code for the band gap and the permittivities, and pydefect 0.10.1 for the correction", "known_error": "Only two deep acceptors' levels were checked, which were 0.06 and 0.13 eV deeper than measured; it binds localised holes less deeply than our study in r²SCAN, by up to 2 eV in the widest gaps."}, "notes": ["Charges from +3 to −1 were calculated, in a supercell of 80 atoms whose images lie 10.1 Å apart. There, at one mean-value k-point, away from Γ, VASP relaxed 14 defect structures with PBEsol, and then, with r²SCAN, the best at each charge that the defect held. A relaxation stops, often at its first step in the second functional, once it is predicted to gain under 4 meV more in the first or 8 meV in the second, and that gain is counted. One that runs out of steps may have up to 50 meV left. The size correction (after Kumagai and Oba) uses a static permittivity of 8.4 to 9.5 by axis.", "Only the nearest neighbours are listed, so longer bonds may be left out.", "The remaining notes are on the crystal's structure and ground state.", "The gap in r²SCAN is typically 20 to 30% too narrow, by our tests."], "caution": "Some of these results are doubtful; see the notes after them.", "structure": {"cell": {"a": 10.124, "b": 8.95, "c": 5.432, "beta": 105.28}, "sites": [["Ca", "4e", 0, 0.1949, 0.25], ["Mg", "4e", 0, 0.5886, 0.25], ["Ge", "8f", 0.2156, 0.0991, 0.7727], ["O", "8f", 0.1081, 0.4089, 0.1333], ["O", "8f", 0.1355, 0.2633, 0.6591], ["O", "8f", 0.1411, 0.0286, 0.0144]], "relaxed_in": "r²SCAN", "starting_structure": "a calculated one from the Materials Cloud three-dimensional crystals database, as copied in the data set Massive Atomic Diversity"}, "values": {"host_band_gap_eV": 5.17, "stable_charges": null, "transition_levels": [{"charges": "+2/0", "above_valence_band_eV": null, "below_conduction_band_eV": null}, {"charges": "0/-1", "above_valence_band_eV": 0.81, "below_conduction_band_eV": 4.37}]}, "ground_state": {"method": "r²SCAN", "program": "our DFT code", "energy_above_hull_meV_per_atom": 0, "magnetic_order": "none"}, "notes_on_the_results": {"notes": ["VASP then ran HSE06 on four of the defect's structures and on the perfect cell, with the atoms held. Those are the states that were stable in r²SCAN or might become so, and the hybrid hasn't tested any other charge. The valence-band top is the perfect cell's highest level, moved by r²SCAN's step from its k-point to the true top, and the gap of 5.2 eV is HSE06's by our DFT code.", "The study in r²SCAN has these doubts. The closed shell at a charge of +1 came out unstable beside a stable open one, from whose structure it wasn't started. So a lower form or spin of it may have been missed, and its energy and levels aren't settled. By this method a hole also traps itself in the perfect crystal, by 0.79 eV, so no more than the rest of its depth binds it to the defect. The hybrid ran only on its structures, so a level beside a charge of +1 isn't settled here either.", "As the Fermi level rises through the gap, the defect's charge seems to go from +2 to 0, then −1. (+2/0) isn't settled, and came out 0.70 eV above the valence-band top and 4.47 eV below the conduction-band bottom. It takes more than one electron at once (negative U), and there the charge +1 lies 0.25 eV higher. (0/−1) lies 0.81 eV above the valence-band top and 4.37 eV below the conduction-band bottom.", "Counting from the valence-band top, the study from r²SCAN's energies, in the same gap, has (+2/0) unsettled at 0.30 eV; (0/−1) at 1.48 eV. That study's energy at a charge of 0 isn't plain r²SCAN's, whose self-interaction tends to spread a carrier. The trapped hole's energy is taken from its orbital, as calculated in the same structure without that carrier. Not all of that study's levels are settled.", "At a charge of −1, it has 4 O at 1.95 to 2.23 Å, where Ca had 8 O at 2.36 to 2.65 Å (of which 4 O are now 3.06 to 3.31 Å away), and lies 0.6 Å off the site. At a charge of 0, with one unpaired electron and 83% of the atoms' spin on one O, it has 4 O at 1.94 to 2.43 Å, where Ca had 8 O at 2.36 to 2.65 Å (of which 4 O are now 3.02 to 3.41 Å away), and lies 0.6 Å off the site. At a charge of +2, with one unpaired electron and 86% of the atoms' spin on two O, it has 6 O at 1.97 to 2.78 Å, where Ca had 8 O at 2.36 to 2.65 Å (of which 2 O are now 2.88 to 3.26 Å away), and lies 0.6 Å off the site, and one O atom has moved 1.8 Å off its site.", "At a charge of +1, HSE06 leaves a force of 1.5 eV/Å, net of any in the perfect cell, on an atom of a localised state that misses being stable by 0.25 eV, so that state might gain up to some tenths of an eV by relaxing. With self-interaction taken out, the study in r²SCAN traps a hole 1.48 eV from the valence-band top, at a charge of 0. Methods can differ by half an eV or more on such a carrier, even on one structure.", "HSE06 often makes so wide a gap too narrow, by a few tenths of an eV or, in the widest, by over 2 eV, so levels may lie further from one edge or both than is given, and one just inside the true gap may be missed."]}, "run_times": {"this_property": ["Our DFT code, r²SCAN single point (20 atoms, 48 k-points): 13 s on 4 vCPUs (AMD EPYC).", "Our DFT code, HSE06 single point with band energies (20 atoms, 30 k-points, bands at 1 k-point): 58 s on 16 vCPUs (AMD EPYC).", "Our DFT code, r²SCAN single point with band energies (20 atoms, 90 k-points, bands at 4 k-points): 18 s on 4 vCPUs (AMD EPYC).", "Our DFT code, r²SCAN DFPT Γ-point phonons, permittivity and Born charges with their ground state (20 atoms, 48 k-points, further k-points of its own for the field's response): 53 s on 16 vCPUs (Intel Xeon).", "pydefect, finite-size charge corrections, 27 runs: 2 to 3 s each on 4 vCPUs (AMD EPYC), summing to 59 s.", "Its runs, timed or not, include those on the perfect crystal, and the semilocal search for the defect's structures."]}}